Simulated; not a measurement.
{"formula": "In4Sn3O12", "space_group": "P1", "property": "band gap", "method": {"name": "HSE06, without phonons or spin–orbit coupling, but for the values that name the coupling", "program": "dft", "known_error": "In our tests on 31 oxides and halides of Zn, Cd, Ga, In, Ge, Sn or Sb, HSE06's gap was nearly always narrower than the measured one, by 0.55 eV on average."}, "notes": ["The change that spin–orbit coupling makes to the gap is from HSE06 made self-consistent with it.", "Coordinates of k are in the reciprocal axes of the conventional cell."], "values": {"band_gap_eV": 2.75, "gap_type": "indirect", "valence_top_at": "zone-boundary point k = (0.5, 0, −0.5)", "conduction_bottom_at": "Γ", "least_direct_gap_eV": 2.79, "least_direct_gap_at": "Γ", "band_gap_with_spin_orbit_eV": 2.75, "least_direct_gap_with_spin_orbit_eV": 2.79}, "measured": ["Measured on In4Sn3O12 (alloy, R-3): optical gap 3.8 eV (film, UV absorption edge).", "Measured on In4Sn3O12 (R-3): optical gap 3.5 eV (rough estimate from transmission spectrum, degenerate n-type sputtered film, optical transmission).", "Measured on In4Sn3O12 (phase not stated): optical gap 3.5 eV (film, 1e+21 carriers per cm³, 298 K, rough value, sputtered at room temperature, degenerate n-type, optical transmission)."], "structure": {"cell": {"a": 6.184, "b": 6.242, "c": 6.273, "alpha": 99.47, "beta": 99.46, "gamma": 99.46}, "sites": [["In", "1a", 0, 0, 0], ["In", "1a", 0.0924, 0.5525, 0.2547], ["In", "1a", 0.5343, 0.2897, 0.18], ["In", "1a", 0.7058, 0.8153, 0.4666], ["Sn", "1a", 0.2558, 0.0831, 0.5444], ["Sn", "1a", 0.3968, 0.6902, 0.8627], ["Sn", "1a", 0.7922, 0.3746, 0.7243], ["O", "1a", 0.0781, 0.5859, 0.9063], ["O", "1a", 0.2159, 0.2647, 0.294], ["O", "1a", 0.3022, 0.7595, 0.5544], ["O", "1a", 0.3403, 0.0032, 0.9568], ["O", "1a", 0.4521, 0.373, 0.7511], ["O", "1a", 0.478, 0.6252, 0.1739], ["O", "1a", 0.574, 0.105, 0.4609], ["O", "1a", 0.7147, 0.7684, 0.8058], ["O", "1a", 0.8106, 0.2736, 0.0248], ["O", "1a", 0.8144, 0.4975, 0.4479], ["O", "1a", 0.9856, 0.1179, 0.6822], ["O", "1a", 0.9841, 0.8667, 0.2874]], "relaxed_in": "r²SCAN", "starting_structure": "a calculated one from the Materials Project"}, "ground_state": {"method": "r²SCAN", "program": "dft", "energy_above_hull_meV_per_atom": 40, "band_gap_eV": 1.79, "band_gap_with_spin_orbit_eV": 1.79, "magnetic_order": "none"}, "run_times": {"this_property": ["HSE06 single point with band energies, 2 runs (19 atoms, bands at 1 k-point): 23 s (18 k-points) and 44 s (48 k-points) on 16 vCPUs (AMD EPYC).", "HSE06+SOC single point with band energies (19 atoms, 18 k-points, bands at 1 k-point): 3.3 min on 16 vCPUs (AMD EPYC).", "Together these used 71 vCPU-minutes."]}}